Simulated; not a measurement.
{"formula": "MnPd5Cu2", "space_group": "I4/mmm", "property": "Bader charges", "method": {"name": "r²SCAN, with Bader's analysis of the density", "program": "our DFT code", "known_error": "In our tests on over 100 crystals, our DFT code's and VASP's mean charges of an element differed by 0.01 e in the median, and by about 0.3 e at most, in perchlorates, where our DFT code's match a calculation with all the electrons."}, "notes": ["Sites are numbered by element in the order of the structure's list, and are given only where an element's atoms differ by 0.05 e or more.", "A Bader charge is not an oxidation state: in a salt it's usually smaller, and in an alloy it also counts how the atoms share the space.", "Our own script averages the atoms' charges, and gives any maximum of the density on a bond between two like atoms of a non-metal or metalloid to those atoms.", "Electrons between the atoms, as in an electride, count as an atom's unless the density has a maximum there.", "The remaining notes are on the crystal's structure and ground state.", "r²SCAN can give a metal moments that are too large, or that the real one lacks, and can choose the wrong order."], "caution": "The crystal's structure or ground state is in some doubt; see the notes after the results.", "structure": {"cell": {"a": 5.558, "c": 7.315}, "sites": [["Mn", "2a", 0, 0, 0], ["Pd", "2b", 0, 0, 0.5], ["Pd", "8f", 0.25, 0.25, 0.25], ["Cu", "4c", 0, 0.5, 0]], "relaxed_in": "r²SCAN", "starting_structure": "a calculated one from the Alexandria database"}, "values": {"mean_charges_e": {"Mn": 0.93, "Pd": -0.27, "Cu": 0.21}, "charges_of_unlike_sites_e": {"Pd1": -0.11, "Pd2": -0.31}, "mean_basin_volumes_Å3": {"Mn": 10.9, "Pd": 15.8, "Cu": 11.6}}, "ground_state": {"method": "r²SCAN", "program": "our DFT code", "energy_above_hull_meV_per_atom": 34, "magnetic_order": "antiferromagnetic"}, "notes_on_the_results": {"notes": ["The remaining notes are on the crystal's structure and ground state.", "The crystal's relaxation moved far from the starting structure."]}, "run_times": {"this_property": ["Our DFT code, r²SCAN single point with Bader charges (32 atoms, 256 k-points, spin-polarised): 99 s on 16 vCPUs (AMD EPYC)."]}}